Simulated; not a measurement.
{"reaction": "[Mo(OMe)5]2 → 2 Mo(OMe)5", "what": "Splitting the dimer of pentamethoxomolybdenum, in the gas", "ligands": {"OMe": "methoxo"}, "about": "Each species is calculated as one uncharged molecule in vacuum, in its lowest form found, whatever its form in a real solid, liquid or vapour. Molecules are chosen to fill series, and some have never been made.", "series": ["Splitting the dimer of M(OMe)5, in the gas", "Splitting the dimer of MoZ5, in the gas"], "method": {"program": "The DFT code, in Gaussian basis sets, with all electrons and scalar relativity (X2C).", "structures": "Shapes, conformers and spins were searched with the learned potential OrbMol-v2. The lowest few of each spin were then relaxed in PBE0-D3(BJ), which also gave the harmonic vibrations. That used x2c-TZVPPall on C and H, and the energies' basis on other atoms.", "energies": "Single points on those structures, each with a search for lower electronic states, in x2c-TZVPPall (quadruple zeta from K on) with added diffuse functions, and with no counterpoise correction. Open shells are unrestricted, and so is a singlet where that lowers it. Each species has the spin that is lowest in ωB97M-V, which is the main method. ωB97M(2) is a double hybrid. Its second-order term can fail badly for a partly filled d shell, above all in the first row.", "thermal_terms": "An ideal gas at 1 bar, of rigid rotors with PBE0-D3(BJ)'s unscaled harmonic vibrations. The entropy of modes under about 100 cm⁻¹ is damped by Grimme's formula. Only one conformer counts, so entropies and free energies of floppy molecules are rough. All the methods share these terms, and the spin–orbit shift.", "charges_and_bond_orders": "Intrinsic charges and spin populations come from the DFT code's own form of intrinsic atomic orbitals, and bond orders are Wiberg–Mayer indices in similar orbitals.", "spin_orbit_coupling": "Its shift is that of self-consistent two-component PBE0, in a triple-zeta basis with spin–orbit core potentials on heavy atoms. A light degenerate radical has its first-order lowering instead, and a free F, Cl or Br atom has its hydride's shift plus that lowering (an atom's from the DFT code's built-in PBE atom)."}, "check_against_measurements": "This reaction counts as unchecked, as the check had too few cases like it. On 20 measured enthalpies of splitting dimers (halides of Li, Na, K, Al, Ga, In, Sn and Fe, and Al2Me6), ωB97M-V is off by a mean of 5 kJ/mol (3.1%), and passes the marks that were set beforehand.", "check_of_the_search": "Of 139 random reactions that were searched again, with 2.5 times the effort and other random starts, 0 of 263 species and 2 of 32 saddles came out over 4 kJ/mol lower. The largest fall in a barrier was 41 kJ/mol (13%). The reaction enthalpies moved by a mean of 0.1 kJ/mol (0.04%). That leaves out 1 whose repeat hadn't ended.", "doubts": ["Some of these results are doubtful; see the notes after them."], "products_less_reactants": {"enthalpy_at_298_K_kJ_per_mol": {"ωB97M-V": 140.3, "PBE0-D3(BJ)": 111.2, "r²SCAN-D4": 133.2, "ωB97M(2)": 143.7}, "agreement": "The 4 values agree on its sign. They span 32 kJ/mol, or 23% of ωB97M-V's.", "its_parts_kJ_per_mol": {"ωB97M-V electronic energy": 146.0, "spin–orbit shift": -0.1, "PBE0-D3(BJ) zero-point energy": -7.1, "heating to 298 K": 1.5}, "PBE0-D3(BJ)_entropy_at_298_K_J_per_mol_K": 256, "ωB97M-V_Gibbs_energy_at_1_bar_kJ_per_mol": {"298 K": 64, "500 K": 13, "700 K": -36}, "D3(BJ)_dispersion's_part_of_PBE0's_value_kJ_per_mol": 49.3}, "ceilings_on_the_rate": {"method": "A rough ceiling, as no path was searched: the equilibrium constant, times the rate at which the two products would rejoin if every collision of hard spheres 5 Å across did so, and at most kT/h. A barrier to rejoining, a change of spin or the need to line up makes the real rate lower, perhaps by powers of ten. It's the forward rate alone, in the high-pressure limit, so a small molecule at a reactor's pressure can be far slower, and a surface far faster. The rates aren't checked against measurements, and an error of 10 kJ/mol changes one 8-fold at 300 °C. The methods share their entropies, whose error can be tenfold too, and isn't in the spread.", "200 °C": {"log10_of_the_rate_per_s": {"ωB97M-V": 7.1, "PBE0-D3(BJ)": 10.3, "r²SCAN-D4": 7.8, "ωB97M(2)": 6.7}, "spread_across_methods_in_powers_of_ten": 3.6, "in_ωB97M-V": {"set_by": "the products' parting", "ΔH_kJ_per_mol": 138, "log10_of_the_prefactor_of_exp(−ΔH/RT)_per_s": 22.3}}, "300 °C": {"log10_of_the_rate_per_s": {"ωB97M-V": 9.7, "PBE0-D3(BJ)": 12.3, "r²SCAN-D4": 10.3, "ωB97M(2)": 9.4}, "spread_across_methods_in_powers_of_ten": 3.0, "in_ωB97M-V": {"set_by": "the products' parting", "ΔH_kJ_per_mol": 136, "log10_of_the_prefactor_of_exp(−ΔH/RT)_per_s": 22.1}}, "400 °C": {"log10_of_the_rate_per_s": {"ωB97M-V": 11.5, "PBE0-D3(BJ)": 13.1, "r²SCAN-D4": 12.0, "ωB97M(2)": 11.2}, "spread_across_methods_in_powers_of_ten": 1.9, "at the cap that kT/h sets": ["PBE0-D3(BJ)"], "in_ωB97M-V": {"set_by": "the products' parting", "ΔH_kJ_per_mol": 135, "log10_of_the_prefactor_of_exp(−ΔH/RT)_per_s": 21.9}}}, "species": [{"species": "[Mo(OMe)5]2", "name": "pentamethoxomolybdenum dimer", "formula": "C10H30Mo2O10", "spin": "singlet", "⟨S²⟩_in_ωB97M-V": 1.004, "spins_tried": ["singlet", "triplet"], "electronic_energies_of_other_low_spins_over_this_one_kJ_per_mol": {"triplet": {"ωB97M-V": 0.0, "PBE0-D3(BJ)": 0.4, "r²SCAN-D4": 0.9, "ωB97M(2)": 0.1}}, "starts_relaxed": {"by the learned potential": 94, "by DFT, until clearly higher": 7}, "in_PBE0-D3(BJ)": {"bonds_to_the_centre": [{"ligand": "OMe", "count": 4, "distances_Å": {"Mo–O": 1.884}, "bond_order": 0.89, "relaxed_force_constant_N_per_m": 280, "ligand's_intrinsic_charge_e": -0.32}, {"ligand": "OMe", "count": 2, "binds": "bridging", "distances_Å": {"Mo–O": [2.072, 2.12]}, "sum_of_those_bonds'_orders": 0.82, "ligand's_intrinsic_charge_e": -0.41}, {"ligand": "OMe", "count": 2, "distances_Å": {"Mo–O": 1.92}, "bond_order": 0.82, "relaxed_force_constant_N_per_m": 265, "ligand's_intrinsic_charge_e": -0.39}, {"ligand": "OMe", "count": 2, "distances_Å": {"Mo–O": 1.872}, "bond_order": 0.93, "relaxed_force_constant_N_per_m": 301, "ligand's_intrinsic_charge_e": -0.3}], "angles_degrees": {"O–Mo–O": [76, 85, 86, 87, 89, 90, 91, 92, 100, 101, 166, 168, 170]}, "distance_between_the_centres_Å": 3.3, "bond_order_between_the_centres": 0.02, "centre's_charge_e": {"intrinsic": 1.75, "Bader": 2.65}, "centre's_intrinsic_spin_population": 0.91, "dipole_moment_D": 0.0, "highest_filled_level_eV": -5.67, "orbital_gap_eV": 3.64, "zero_point_energy_kJ_per_mol": 1108.1, "entropy_at_298_K_J_per_mol_K": 883, "strongest_harmonic_infrared_bands_[cm⁻¹,km/mol]": [[519, 824], [1097, 396], [1117, 703], [1140, 531], [3008, 432]], "atoms_Å": "Mo 0.000 0.000 0.000; C -0.747 2.934 0.074; O 0.139 1.869 0.191; H -1.725 2.664 0.487; H -0.357 3.796 0.622; H -0.867 3.215 -0.977; C 2.814 -0.500 -1.252; O 1.496 -0.034 -1.433; H 3.338 -0.485 -2.209; H 3.337 0.144 -0.541; H 2.812 -1.517 -0.854; C -1.992 -0.790 2.082; O -1.627 0.037 1.018; H -3.073 -0.966 2.059; H -1.482 -1.760 2.038; H -1.751 -0.320 3.042; C -1.490 -2.460 -0.883; O -0.378 -1.794 -0.377; H -1.551 -2.313 -1.965; H -1.402 -3.529 -0.671; H -2.409 -2.079 -0.422; C 1.335 0.432 2.613; O 1.263 -0.222 1.380; H 0.554 0.086 3.296; H 2.309 0.233 3.068; H 1.219 1.513 2.471; Mo 0.474 0.380 -3.244; C 1.221 -2.554 -3.316; O 0.336 -1.490 -3.434; H 1.342 -2.834 -2.265; H 2.200 -2.285 -3.730; H 0.832 -3.417 -3.864; C -2.339 0.881 -1.992; O -1.022 0.414 -1.811; H -2.863 0.866 -1.035; H -2.863 0.238 -2.704; H -2.336 1.899 -2.389; C 2.467 1.171 -5.325; O 2.102 0.343 -4.262; H 3.548 1.342 -5.305; H 1.961 2.143 -5.277; H 2.221 0.705 -6.286; C 1.964 2.840 -2.361; O 0.852 2.174 -2.867; H 2.024 2.694 -1.279; H 1.876 3.909 -2.574; H 2.883 2.459 -2.820; C -0.863 -0.057 -5.855; O -0.789 0.600 -4.624; H -1.833 0.149 -6.313; H -0.756 -1.138 -5.709; H -0.076 0.280 -6.537"}}, {"species": "Mo(OMe)5", "name": "pentamethoxomolybdenum", "formula": "C5H15MoO5", "spin": "doublet", "⟨S²⟩_in_ωB97M-V": 0.754, "starts_relaxed": {"by the learned potential": 40, "by DFT, until clearly higher": 1}, "in_PBE0-D3(BJ)": {"bonds_to_the_centre": [{"ligand": "OMe", "count": 2, "distances_Å": {"Mo–O": 1.873}, "bond_order": 0.9, "relaxed_force_constant_N_per_m": 336, "ligand's_intrinsic_charge_e": -0.34}, {"ligand": "OMe", "count": 1, "distances_Å": {"Mo–O": 1.914}, "bond_order": 0.82, "relaxed_force_constant_N_per_m": 327, "ligand's_intrinsic_charge_e": -0.37}, {"ligand": "OMe", "count": 1, "distances_Å": {"Mo–O": 1.85}, "bond_order": 0.93, "relaxed_force_constant_N_per_m": 362, "ligand's_intrinsic_charge_e": -0.31}, {"ligand": "OMe", "count": 1, "distances_Å": {"Mo–O": 1.929}, "bond_order": 0.79, "relaxed_force_constant_N_per_m": 302, "ligand's_intrinsic_charge_e": -0.4}], "angles_degrees": {"O–Mo–O": [87, 88, 89, 90, 92, 94, 119, 121, 174]}, "centre's_charge_e": {"intrinsic": 1.76, "Bader": 2.6}, "centre's_intrinsic_spin_population": 0.91, "dipole_moment_D": 1.13, "highest_filled_level_eV": -5.62, "orbital_gap_eV": 3.47, "zero_point_energy_kJ_per_mol": 550.5, "entropy_at_298_K_J_per_mol_K": 570, "strongest_harmonic_infrared_bands_[cm⁻¹,km/mol]": [[576, 254], [1094, 335], [1106, 630], [2998, 188], [3027, 250]], "atoms_Å": "Mo 0.000 0.000 0.000; C 2.236 0.448 1.942; O 1.221 0.914 1.088; H 2.322 -0.639 1.897; H 3.185 0.901 1.644; H 2.010 0.754 2.967; C -2.848 0.085 0.888; O -1.624 -0.594 0.732; H -3.641 -0.508 0.425; H -3.067 0.188 1.954; H -2.819 1.075 0.429; C -0.178 2.912 -0.627; O -0.810 1.689 -0.393; H 0.228 2.944 -1.645; H -0.896 3.729 -0.516; H 0.649 3.064 0.077; C 1.173 -1.349 -2.393; O 0.375 -0.372 -1.773; H 0.560 -1.915 -3.098; H 1.982 -0.860 -2.941; H 1.598 -2.027 -1.648; C 0.186 -2.880 0.952; O 0.773 -1.663 0.599; H 0.201 -3.573 0.102; H 0.748 -3.340 1.771; H -0.855 -2.743 1.263"}}], "notes_on_the_results": {"doubts": ["In ωB97M-V, [Mo(OMe)5]2 is a mixture of spins (⟨S²⟩ is 1.00, against 0.00 for a pure singlet), and its energy isn't corrected for that.", "In ωB97M-V the triplet of [Mo(OMe)5]2 is only 0 kJ/mol higher, which is too little to be sure of its spin."], "remarks": ["The dimer is bridged by 2 OMe."]}, "run_times": ["search over shapes, conformers and spins, with the learned potential OrbMol-v2, 2 runs (26 to 52 atoms): 283 to 2,523 s each on 4 vCPUs (AMD EPYC).", "PBE0-D3(BJ) relaxations and vibrations, in the DFT code (52 atoms): 1,227 s on one H200.", "single points in four functionals, with PBE0's charges and bond orders, in the DFT code, 2 runs (52 atoms): 1,036 to 1,484 s each on 32 vCPUs (AMD EPYC).", "PBE0-D3(BJ) relaxations and vibrations, in the DFT code (26 atoms): 505 s on 16 vCPUs (AMD EPYC).", "single points in four functionals, with PBE0's charges and bond orders, in the DFT code (26 atoms): 238 s on 16 vCPUs (AMD EPYC).", "PBE0 single points without and with spin–orbit coupling, in the DFT code (52 atoms): 1,232 s on 16 vCPUs (AMD EPYC).", "PBE0 single points without and with spin–orbit coupling, in the DFT code (26 atoms): 192 s on 8 vCPUs (AMD EPYC)."]}